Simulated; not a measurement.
{"film": "Ir", "face": "Ir(211)", "precursor": "Ir(C2H4)2(acac)", "co_reactants": ["CH3OH"], "abbreviations": {"Hacac": "acetylacetone (enol), C5H8O2", "acac": "acetylacetonate, C5H7O2"}, "about": "A calculated cycle of thermal atomic layer deposition (ALD), in growth on one face of the film itself, so it says nothing of nucleation on another material. Its values are calculated, and use a measurement only where they say so. The precursor and the process may never have been tried, and volatility wasn't calculated. * marks an adsorbed species, (g) a gas and (s) a solid. Formulas show which atoms are joined, and no multiple bonds.", "caveat": "In rev-vdW-DF2's tests of this slab with Cl, CO and an adatom, a finer k-mesh than the energies' moved an energy of adsorption by up to 0.008 eV (0.4%), a wider cell (where the site was the same) by 0.009 eV (0.5%), and more held layers by 0.02 eV (1.2%), where the percentages are of those energies' mean size.", "series": ["Thermal ALD on Ir(211) with CH3OH, in which the metal's precursor changes", "Thermal ALD on Ir(211) from Ir(C2H4)2(acac), in which the co-reactant changes", "Thermal ALD from Ir(C2H4)2(acac) and CH3OH, in which the film or its face changes"], "conditions": "Ir(C2H4)2(acac) at 10 Pa for 2 s, then CH3OH at 100 Pa for 10 s, each followed by 5 s in vacuum.", "method": {"slab": "The slab was cut from the crystal at rev-vdW-DF2's lattice (a = 3.859 Å), and is 8.5 Å thick, with its lowest 50% of atoms held. It has (111) terraces three atoms wide, between (100) steps.", "dft": "Plane-wave PAW DFT in our DFT code. Each adsorbed fragment and each step was calculated alone on a slab about 11 to 14 Å wide. Learned potentials proposed poses and paths, and rev-vdW-DF2 gave the structures and the adsorbates' harmonic vibrations. r²SCAN+rVV10, optB88-vdW and RPBE are single points on those. optB88-vdW is close kin to rev-vdW-DF2, so their agreement shows little. RPBE has no dispersion, and can leave a molecule unbound on those structures, which acts as a false barrier to its landing, so its kinetics means little for bulky precursors.", "network": "The steps were listed by rule: the loss of each ligand, the scissions of small fragments, chosen transfers of H and of ligands, and the ways to volatile products. A step outside that list may be faster. A metal complex or silane that any of our cycles doses is taken only in the pose in which it lands, even where a step makes it on the face. Some have a form that is lower by 0.2 to about 2 eV, so such a step can be far too slow. A larger ligand breaks down only by the one or two routes that a rough search with the learned potential PET-MAD found easiest, and takes H in one order. That choice matters: for one Ru precursor, adding other cycles' carbon fragments cut the growth 7 to 600 times, and the precursor's own deposition thousands of times.", "rates": "Harmonic transition-state theory, on the adsorbates' own modes less a saddle's lowest, with those under 50 cm⁻¹ raised to that, and ideal gases with their full entropy. There's no tunnelling, and equivalent paths count once. Diffusion and a molecule's landing in its adsorbed state are assumed to have no barrier. An atom joins or leaves a solid, with no barrier, as a bare adatom. On a flat face a lone one usually lies well above the solid, so the last ligand may leave more easily at a real step or island. A metal atom can also do so with one of the face's O, as at a kink, and in a further run with one halogen. Either can give etching, which may or may not be real. Where DFT's layers of a compound film's own elements, or of Al or Zn, gather into islands, atoms also pass straight between those and the solids, which can speed etching as well as growth, though a step's values are a lone adatom's. Other atoms first have to leave theirs.", "simulation": "Our own mean-field rate equations, with 15 sites a nm² and nothing fitted to measurements, ran from the clean face for up to 100 cycles. Residues can go on building up for thousands, so even a growth that isn't marked as still changing may later fall, or stop. By-products never return, one with a metal, Si or B but no C or H leaves no faster than its vapour pressure in that functional allows (where it isn't also a reactant, and the calculated solids and 100 Pa of O2 can make it up; RPBE's is often many powers of ten above the others', and can give false etching), and the face keeps its structure. In a cycle, residues stay on top and block the face, and a solid that their chemical potentials favour is only noted. The precursor was also run by itself, on the steps that all its cycles on this face share, and once more with its metal's carbides, nitrides, oxides and phosphides free to grow and one atomic layer of the film within reach. Any carbon of its own can also become graphite, with no barrier, in a third such run, and in no other. In those three its own O, and its N except on a nitride, are crowded as its other fragments are. No other solid has a surface of its own, so the model can miss the growth of an oxide that ends a real window. The cycles ended sooner only where they repeated exactly, or were very slow to integrate. Any others are marked as still changing if their deposit varied by over 5% plus 0.005 atoms a nm² in the last 30, unless they swing. A swing's mean can depend on the time steps. Bare foreign adatoms that are under 1e-20 a site name no solid, unless the face also holds islands of them, or bare carbon chains.", "crowding": "A fragment's binding weakens as in DFT's layers of it, or of one with the same two or more atoms other than H, and steeply beyond the densest, which a small cell can make too sharp for a large ligand. Any other, and NH3, is raised by the layer's spreading pressure times its van der Waals footprint, and if it's volatile by at most its binding. Any attraction in DFT's layers is left out, unless single atoms gather into islands. A gas with a calculated vapour pressure counts as volatile above 1e-4 Pa, a sharp switch that can itself start or stop the growth. Only this cycle's own layers lend their curves, so another cycle on this face may crowd the same fragment differently. A molecule that may lie on top of the layer takes almost no room, so one that evaporates slowly can pile up past a layer. A metal complex's saddle is raised as its reactants are, and any other by the mean of its two sides. There are no hydrogen bonds between unlike species, so NH3 and H2O are hindered too much. In 5678 of our rev-vdW-DF2 calculations of a fragment or a saddle in a layer of another, made after this rule was chosen, the mean rise was 0.52 eV, and 0.80 eV by this rule, whose mean error was 0.50 eV (77% of the rises' mean size). 40% of those layers were of O, CO, Cl or F, and 75% on pure metals. A full layer can jam, since a step's products need their whole size in it, which can give a false lack of growth. Growth can be very sensitive to those sizes: making one residue 7% smaller cut one cycle's a hundredfold, and giving fragments that differ only in H their own sizes, in place of one, moved some onsets by over 200 K, in several functionals alike. The model also assumes that H crowds only H, that bare metal atoms crowd only each other, that a co-reactant's own O, N, halogen, Si, B, Al or Zn species crowd only each other (but for O beside a halide or oxide precursor), and that all the rest crowd each other. In DFT's layers those groups do crowd each other. The assumption stands in for a real layer's defects and for reactions on top of it, so the groups' amounts can add up to more than a real face holds. One further run has a single group. Where a layer was calculated in two cells, and its lone fragment binds more strongly in the wider one than in the narrower, that gain is left out, as is any smaller repulsion."}, "checks_against_measurements": ["This model missed our pass mark against published processes (70% of each outcome right, and temperatures within 50 K, better than guessing their median and 75% in order). So did an earlier version, whose cases guided its changes. It ran at its own doses, on flat faces, and is fitted to no case, but wasn't built blind to any. Growth counted, self-limited or not, at any temperature that the paper tried, unless one foreign solid stayed favoured. The figures are rev-vdW-DF2's. Its new cases are too few for a pass. Of 6 processes that grew the metal, it grew it in 3, but all of those are just old cases with one more dose. In 6 that grew an oxide or a nitride, it grew no metal, but nothing else either. For 7 precursors, its temperatures of decomposition were a mean 219 K from the published ones (42% of the absolute temperature; +162 K with its sign), or 120 K (23%; +40 K) if their carbon can become graphite, against 85 K for guessing their median. Many of the published ones are only upper bounds, and one is disputed. On the old cases, which are no test of the changes, it grew the metal in 19 of the 24 that did (RPBE in 4, and rev-vdW-DF2 in 2 if every adsorbate crowds every other), and wrongly in 3 of the 11 that didn't. It was off by 78 K (16%; +58 K) in 18 lowest reported temperatures of growth, against 47 K for guessing, and by 267 K (50%; +255 K) in 8 of decomposition, or 126 K (24%; +37 K) with graphite, against 86 K. Temperatures outside 50 to 650 °C count as those ends, and without graphite 9 of the 15 precursors didn't decompose below 650 °C. Most of the processes that grew the metal burn the ligands of Ru, Rh or Ir, and none confirms the model's growth from a chloride, or of a silicide or an aluminide.", "Against the tabulated enthalpies of 26 whole reactions of 12 precursors (halides, carbonyls and RuO₄), for each molecule of precursor, the mean absolute error was 1.57 eV (47% of the mean size) in rev-vdW-DF2, 1.59 (47%) in r²SCAN+rVV10, 1.94 (57%) in optB88-vdW and 1.76 (52%) in RPBE. Every one was too far uphill in every method, so the methods' spread doesn't show this error. VASP repeated three of them in all but RPBE, and was a further 0.05 to 0.36 eV uphill (2% to 13% of the error). In rev-vdW-DF2, 93 differences between them of over 0.3 eV (5.1 on average) were 15% off, and 95% had the right sign. So rev-vdW-DF2 missed our pass mark (0.5 eV and 15%). For 3 that burn two precursors' ligands, the mean absolute error was 5.53 eV (8.9% of the mean size) in rev-vdW-DF2, 4.46 (7.1%) in r²SCAN+rVV10, 5.67 (9.1%) in optB88-vdW and 4.88 (7.8%) in RPBE. So rev-vdW-DF2 missed our pass mark (the same).", "Against 15 barriers of small molecules on Ru, Rh, Ir and NiAl, derived from measurements (three are those of functionals that match molecular beams, one of them RPBE), the mean absolute error was 0.41 eV (46% of the mean size) in rev-vdW-DF2, 0.50 (55%) in r²SCAN+rVV10, 0.35 (39%) in optB88-vdW and 0.16 (18%) in RPBE. On average rev-vdW-DF2 put the 7 from the gas 0.56 eV (77%) too low, the 5 splittings on the surface 0.29 eV (31%) too low and the 3 recombinations 0.28 eV (22%) too high. In rev-vdW-DF2, 29 differences between them of over 0.2 eV (0.87 on average) were 58% off, and 86% had the right sign. So rev-vdW-DF2 missed our pass mark (0.2 eV and 25%, with differences under 50% off and 85% right in sign). RPBE met it. Trends between faces are barely tested. No measured case had a halogen, a precursor or a large ligand, or was on Mo or a silicide.", "Against 9 binding energies of H, O and small molecules on Ru, Rh and Ir, derived from measurements, the mean absolute error was 0.33 eV (29% of the mean size) in rev-vdW-DF2, 0.49 (43%) in r²SCAN+rVV10, 0.33 (29%) in optB88-vdW and 0.29 (25%) in RPBE. In rev-vdW-DF2, all of them were too strong. RPBE's error is mostly that of NH₃ and two alkanes, which it binds too weakly or not at all. In rev-vdW-DF2, 7 differences between them of over 0.2 eV (0.61 on average) were 25% off, and 100% had the right sign. So rev-vdW-DF2 missed our pass mark (0.2 eV and 25%, with differences under 50% off and 85% right in sign). Trends between faces are barely tested. No measured case had a halogen, a precursor or a large ligand, or was on Mo or a compound."], "this_network": {"fragments": 60, "steps": {"with a saddle": 88, "with no saddle on their lowest proposed path": 2}, "layers": 12}, "how_steps_are_given": "Each functional's list is the reaction energy and the barrier (electronic, in eV), and log10 of the rate constant per second at 200, 300 and 400 °C. All are for the bare face, and count from reactants that lie apart, so crowding changes them. A rate is the constant times each reactant's coverage, and a landing's is for one site at its dose's pressure. The bonds and the prefactor are rev-vdW-DF2's, and the prefactor goes with the electronic barrier at 300 °C. The lists of fastest steps rank only scissions, chosen transfers and desorption, and not additions or most other reverse steps, which may be faster.", "cycle": {"simulation": "rev-vdW-DF2's at 400 °C", "outcome": "no growth of Ir, with solid C favoured", "route": "A closed route for one unit of film, which doesn't run at any useful rate. It's pieced together from the commonest steps in any of that simulation's cycles, with a preference for taking up a co-reactant and for ordinary by-products.", "net": {"reaction": "Ir(C2H4)2(acac)(g) + 9/4 CH3OH(g) → Ir(s) + 2 CH2CO(g) + 9/4 CO(g) + 5 CH4(g)", "electronic energy, and free energy at 200, 300 and 400 °C with each gas at 1 bar, in eV": {"rev-vdW-DF2": [0.76, -4.08, -4.96, -5.82], "r²SCAN+rVV10": [0.98, -3.86, -4.73, -5.6], "optB88-vdW": [0.65, -4.19, -5.07, -5.93], "RPBE": [-0.55, -5.39, -6.27, -7.13]}, "agreement": "The functionals agree on the sign at 300 °C, where they differ by up to 1.54 eV, or 29% of its mean size.", "by_other_methods": {"about": "Enthalpy at 298 K, partly from measurement. The gases and the solid's free atoms are in each method, in Gaussians, with rev-vdW-DF2's vibrations. The atoms condense by their elements' measured enthalpies of sublimation (CRC Handbook, 2000), and a compound forms from its elements in rev-vdW-DF2. It has no spin–orbit coupling, whose lowering of a heavy atom would put deposition further downhill. No rate or simulation uses it. Against the tabulated enthalpies of 12 reductions of gaseous halides and oxides by H₂, the mean absolute error was 0.46 eV (20% of the mean size) in ωB97M-V, 0.55 (23%) in ωB97M(2) and 0.35 (15%) in CCSD(T). So ωB97M-V missed our pass mark (0.5 eV and 15%). On the 26 reactions by which the slabs' methods were checked, the mean absolute error was 0.72 eV (21% of the mean size) in ωB97M-V, 0.85 (25%) in ωB97M(2) and 0.32 (9.4%) in CCSD(T). On the 3 that burn ligands, the mean absolute error was 1.68 eV (2.7% of the mean size) in ωB97M-V, 1.68 (2.7%) in ωB97M(2) and 0.32 (2.1%) in CCSD(T) (on the 1 that gave a value). No scored case had Rh or Ir.", "enthalpy_at_25_°C_eV": {"CCSD(T)": -0.13, "ωB97M-V": -0.39, "ωB97M(2)": 0.21}}}, "doses": [{"dose": "Ir(C2H4)2(acac)", "sum": "Ir(C2H4)2(acac)(g) + 9 H* → Ir(s) + 2 CH2CO(g) + 5 CH4(g)", "steps": [{"step": "Ir(C2H4)2(acac)(g) → Ir(C2H4)2(acac)*", "rev-vdW-DF2": [-3.2, 0.0, 3.6, 3.6, 3.6], "r²SCAN+rVV10": [-3.92, 0.0, 3.6, 3.6, 3.6], "optB88-vdW": [-3.1, 0.0, 3.6, 3.6, 3.6], "RPBE": [-0.46, 0.0, 1.6, 0.8, 0.2]}, {"step": "Ir(C2H4)2(acac)* → Ir(C2H4)2* + acac*", "note": "Its top is the highest of several saddles.", "rev-vdW-DF2": [-2.22, 0.04, 13.0, 13.1, 13.1], "r²SCAN+rVV10": [-2.28, 0.17, 12.3, 12.7, 13.0], "optB88-vdW": [-2.11, 0.0, 13.0, 13.1, 13.1], "RPBE": [-2.51, 0.0, 13.0, 13.1, 13.1], "bonds_at_the_saddle": "Ir–O 2.66 Å", "log10_prefactor": 13.5}, {"step": "acac* → CH3C(CH)O* + CH3CO*", "rev-vdW-DF2": [-0.55, 0.65, 6.5, 7.7, 8.5], "r²SCAN+rVV10": [-0.6, 0.68, 6.2, 7.4, 8.3], "optB88-vdW": [-0.56, 0.64, 6.7, 7.8, 8.6], "RPBE": [-0.72, 0.66, 6.5, 7.6, 8.5], "bonds_at_the_saddle": "C–C 2.10 Å", "log10_prefactor": 13.4}, {"step": "Ir(C2H4)2* → Ir(C2H4)* + C2H4*", "rev-vdW-DF2": [-0.76, 0.13, 11.2, 11.5, 11.7], "r²SCAN+rVV10": [-0.77, 0.11, 11.4, 11.7, 11.8], "optB88-vdW": [-0.78, 0.15, 11.0, 11.3, 11.5], "RPBE": [-0.96, 0.13, 11.2, 11.5, 11.7], "bonds_at_the_saddle": "Ir–C 2.31 Å", "log10_prefactor": 12.6}, {"step": "CH3C(CH)O* → CH3CO* + CH*", "rev-vdW-DF2": [-0.5, 1.0, 2.5, 4.3, 5.5], "r²SCAN+rVV10": [-0.59, 1.05, 2.0, 3.9, 5.2], "optB88-vdW": [-0.44, 1.09, 1.6, 3.5, 4.9], "RPBE": [-0.51, 1.11, 1.4, 3.4, 4.7], "bonds_at_the_saddle": "C–C 1.78 Å", "log10_prefactor": 13.1}, {"step": "Ir(C2H4)* → Ir* + C2H4*", "rev-vdW-DF2": [0.06, 0.67, 5.2, 6.5, 7.3], "r²SCAN+rVV10": [0.06, 0.67, 5.3, 6.5, 7.3], "optB88-vdW": [0.07, 0.67, 5.2, 6.5, 7.3], "RPBE": [0.22, 0.84, 3.5, 5.0, 6.1], "bonds_at_the_saddle": "Ir–C 3.08 Å", "log10_prefactor": 12.4}, {"step": "CH3CO* → CH2CO* + H*", "times": "2", "rev-vdW-DF2": [0.04, 1.0, 3.5, 5.1, 6.2], "r²SCAN+rVV10": [0.0, 0.93, 4.3, 5.7, 6.8], "optB88-vdW": [0.1, 1.11, 2.3, 4.1, 5.4], "RPBE": [0.13, 1.13, 2.2, 4.0, 5.3], "bonds_at_the_saddle": "C–H 1.49 Å", "log10_prefactor": 13.9}, {"step": "CH2CO* → CH2CO(g)", "times": "2", "rev-vdW-DF2": [2.22, 2.22, -6.1, -2.2, 0.6], "r²SCAN+rVV10": [2.44, 2.44, -8.5, -4.1, -1.1], "optB88-vdW": [2.17, 2.17, -5.6, -1.8, 0.9], "RPBE": [1.55, 1.55, 1.0, 3.7, 5.6], "log10_prefactor": 17.3}, {"step": "C2H4* → CH2CH* + H*", "times": "2", "rev-vdW-DF2": [-0.37, 0.27, 10.9, 11.2, 11.5], "r²SCAN+rVV10": [-0.5, 0.19, 11.7, 11.9, 12.0], "optB88-vdW": [-0.31, 0.34, 10.1, 10.6, 10.9], "RPBE": [-0.34, 0.3, 10.6, 11.0, 11.2], "bonds_at_the_saddle": "C–H 1.53 Å", "log10_prefactor": 13.6}, {"step": "CH2CH* → CH2C* + H*", "times": "2", "rev-vdW-DF2": [-0.17, 0.55, 8.1, 9.0, 9.5], "r²SCAN+rVV10": [-0.26, 0.52, 8.4, 9.2, 9.8], "optB88-vdW": [-0.08, 0.65, 7.1, 8.1, 8.8], "RPBE": [-0.07, 0.7, 6.5, 7.6, 8.4], "bonds_at_the_saddle": "C–H 1.36 Å", "log10_prefactor": 13.8}, {"step": "CH2C* → CHC* + H*", "times": "2", "rev-vdW-DF2": [-0.62, 0.27, 11.4, 11.6, 11.8], "r²SCAN+rVV10": [-0.75, 0.2, 12.0, 12.2, 12.3], "optB88-vdW": [-0.48, 0.4, 9.9, 10.4, 10.8], "RPBE": [-0.38, 0.5, 8.9, 9.6, 10.1], "bonds_at_the_saddle": "C–H 1.44 Å", "log10_prefactor": 14.0}, {"step": "CHC* → C2* + H*", "times": "2", "rev-vdW-DF2": [0.2, 1.07, 3.0, 4.9, 6.1], "r²SCAN+rVV10": [0.09, 1.04, 3.3, 5.1, 6.3], "optB88-vdW": [0.26, 1.13, 2.4, 4.3, 5.7], "RPBE": [0.26, 1.14, 2.4, 4.3, 5.6], "bonds_at_the_saddle": "C–H 1.53 Å", "log10_prefactor": 14.3}, {"step": "C2* → 2 C*", "times": "2", "rev-vdW-DF2": [0.08, 1.48, -2.5, 0.2, 2.1], "r²SCAN+rVV10": [-0.02, 1.49, -2.6, 0.1, 2.1], "optB88-vdW": [0.02, 1.42, -1.9, 0.7, 2.6], "RPBE": [0.0, 1.43, -2.0, 0.6, 2.5], "bonds_at_the_saddle": "C–C 2.25 Å", "log10_prefactor": 13.2}, {"step": "C* + H* → CH*", "times": "4", "rev-vdW-DF2": [-0.05, 0.89, 3.9, 5.6, 6.7], "r²SCAN+rVV10": [0.08, 0.97, 3.1, 4.9, 6.1], "optB88-vdW": [-0.09, 0.9, 3.8, 5.5, 6.7], "RPBE": [-0.12, 0.87, 4.1, 5.7, 6.9], "bonds_at_the_saddle": "C–H 1.51 Å", "log10_prefactor": 13.4}, {"step": "CH* + H* → CH2*", "times": "5", "rev-vdW-DF2": [0.4, 0.89, 3.4, 5.1, 6.3], "r²SCAN+rVV10": [0.51, 0.98, 2.4, 4.3, 5.6], "optB88-vdW": [0.3, 0.86, 3.6, 5.3, 6.5], "RPBE": [0.27, 0.84, 3.9, 5.5, 6.7], "bonds_at_the_saddle": "C–H 1.22 Å", "log10_prefactor": 12.9}, {"step": "CH2* + H* → CH3*", "times": "5", "rev-vdW-DF2": [0.44, 0.6, 6.7, 7.8, 8.7], "r²SCAN+rVV10": [0.48, 0.63, 6.3, 7.6, 8.4], "optB88-vdW": [0.43, 0.6, 6.6, 7.8, 8.6], "RPBE": [0.4, 0.57, 6.9, 8.1, 8.8], "bonds_at_the_saddle": "C–H 1.57 Å", "log10_prefactor": 13.1}, {"step": "CH3* + H* → CH4*", "times": "5", "rev-vdW-DF2": [0.8, 1.03, 2.4, 4.4, 5.9], "r²SCAN+rVV10": [0.94, 1.16, 1.0, 3.3, 4.9], "optB88-vdW": [0.68, 0.98, 2.9, 4.8, 6.2], "RPBE": [0.62, 0.93, 3.4, 5.3, 6.6], "bonds_at_the_saddle": "C–H 1.43 Å", "log10_prefactor": 13.5}, {"step": "CH4* → CH4(g)", "times": "5", "rev-vdW-DF2": [0.22, 0.22, 11.6, 11.9, 12.0], "r²SCAN+rVV10": [0.36, 0.36, 10.1, 10.6, 11.0], "optB88-vdW": [0.22, 0.22, 11.6, 11.9, 12.0], "RPBE": [-0.17, 0.0, 13.0, 13.1, 13.1], "log10_prefactor": 13.8}, {"step": "Ir* → Ir(s)", "reaction_energy_eV": {"rev-vdW-DF2": -0.52, "r²SCAN+rVV10": -0.51, "optB88-vdW": -0.49, "RPBE": -0.47}}]}, {"dose": "CH3OH", "sum": "9/4 CH3OH(g) → 9/4 CO(g) + 9 H*", "steps": [{"step": "CH3OH(g) → CH3OH*", "times": "9/4", "rev-vdW-DF2": [-0.92, 0.0, 5.2, 5.1, 5.1], "r²SCAN+rVV10": [-1.11, 0.0, 5.2, 5.1, 5.1], "optB88-vdW": [-0.93, 0.0, 5.2, 5.1, 5.1], "RPBE": [-0.27, 0.0, 4.2, 3.9, 3.8]}, {"step": "CH3OH* → CH2OH* + H*", "times": "9/4", "rev-vdW-DF2": [-0.79, 0.46, 8.7, 9.3, 9.8], "r²SCAN+rVV10": [-0.92, 0.39, 9.4, 9.9, 10.3], "optB88-vdW": [-0.69, 0.56, 7.7, 8.5, 9.1], "RPBE": [-0.65, 0.56, 7.6, 8.4, 9.0], "bonds_at_the_saddle": "C–H 1.39 Å", "log10_prefactor": 13.4}, {"step": "CH2OH* → CH2* + OH*", "times": "9/4", "rev-vdW-DF2": [-0.84, 0.53, 8.6, 9.5, 10.1], "r²SCAN+rVV10": [-0.94, 0.57, 8.2, 9.2, 9.8], "optB88-vdW": [-0.85, 0.48, 9.1, 9.9, 10.5], "RPBE": [-0.87, 0.45, 9.5, 10.2, 10.7], "bonds_at_the_saddle": "C–O 2.15 Å", "log10_prefactor": 14.2}, {"step": "CH2* → CH* + H*", "times": "9/4", "rev-vdW-DF2": [-0.4, 0.49, 8.3, 9.0, 9.6], "r²SCAN+rVV10": [-0.51, 0.47, 8.5, 9.3, 9.8], "optB88-vdW": [-0.3, 0.57, 7.5, 8.4, 9.0], "RPBE": [-0.27, 0.56, 7.5, 8.4, 9.1], "bonds_at_the_saddle": "C–H 1.22 Å", "log10_prefactor": 13.4}, {"step": "CH* → C* + H*", "times": "9/4", "rev-vdW-DF2": [0.05, 0.94, 4.4, 6.0, 7.1], "r²SCAN+rVV10": [-0.08, 0.89, 4.9, 6.4, 7.4], "optB88-vdW": [0.09, 0.99, 3.9, 5.5, 6.7], "RPBE": [0.12, 0.99, 3.9, 5.5, 6.7], "bonds_at_the_saddle": "C–H 1.51 Å", "log10_prefactor": 14.2}, {"step": "OH* → H* + O*", "times": "9/4", "rev-vdW-DF2": [-0.29, 0.95, 4.5, 5.9, 7.0], "r²SCAN+rVV10": [-0.32, 0.99, 4.1, 5.6, 6.7], "optB88-vdW": [-0.26, 1.01, 3.9, 5.4, 6.5], "RPBE": [-0.27, 1.06, 3.2, 4.9, 6.1], "bonds_at_the_saddle": "O–H 1.39 Å", "log10_prefactor": 14.3}, {"step": "C* + O* → CO*", "times": "9/4", "rev-vdW-DF2": [-0.77, 1.3, -0.9, 1.5, 3.2], "r²SCAN+rVV10": [-0.7, 1.4, -1.9, 0.7, 2.5], "optB88-vdW": [-0.83, 1.34, -1.3, 1.1, 2.9], "RPBE": [-1.08, 1.45, -2.5, 0.2, 2.1], "bonds_at_the_saddle": "C–O 1.97 Å", "log10_prefactor": 13.0}, {"step": "CO* → CO(g)", "times": "9/4", "rev-vdW-DF2": [2.45, 2.45, -9.7, -5.3, -2.3], "r²SCAN+rVV10": [2.71, 2.71, -12.5, -7.6, -4.2], "optB88-vdW": [2.4, 2.4, -9.1, -4.8, -1.9], "RPBE": [2.14, 2.14, -6.4, -2.6, 0.1], "log10_prefactor": 16.2}]}]}, "competing_reactions": {"fastest_steps_of_each_reactant_and_ligand": {"Ir(C2H4)2(acac)*": [{"step": "Ir(C2H4)2(acac)* → Ir(C2H4)2* + acac*", "values": "as above"}, {"step": "Ir(C2H4)2(acac)* → Ir(C2H4)(acac)* + C2H4*", "note": "Its top is the highest of several saddles.", "rev-vdW-DF2": [-2.37, 0.22, 11.0, 11.5, 11.8], "r²SCAN+rVV10": [-2.45, 0.33, 9.9, 10.5, 11.0], "optB88-vdW": [-2.33, 0.14, 11.8, 12.2, 12.4], "RPBE": [-2.54, 0.0, 13.0, 13.1, 13.1], "bonds_at_the_saddle": "Ir–C 2.11 Å", "log10_prefactor": 13.4}, {"step": "Ir(C2H4)2(acac)* → Ir(CH3C(O)CC(CH3)O)(C2H4)2* + H*", "rev-vdW-DF2": [-1.66, 0.83, 6.0, 7.5, 8.5], "r²SCAN+rVV10": [-1.76, 0.93, 4.9, 6.6, 7.7], "optB88-vdW": [-1.49, 0.8, 6.4, 7.8, 8.8], "RPBE": [-1.42, 0.57, 8.8, 9.8, 10.5], "bonds_at_the_saddle": "C–H 1.52 Å", "log10_prefactor": 14.8}, {"step": "Ir(C2H4)2(acac)* → Ir(C2H4)2(acac)(g)", "rev-vdW-DF2": [3.2, 3.2, -14.2, -8.2, -4.0], "r²SCAN+rVV10": [3.92, 3.92, -21.9, -14.5, -9.4], "optB88-vdW": [3.1, 3.1, -13.1, -7.3, -3.2], "RPBE": [0.46, 0.46, 13.0, 13.1, 13.1], "log10_prefactor": 19.9}], "CH3OH*": [{"step": "CH3OH* → CH2OH* + H*", "values": "as above"}, {"step": "CH3OH* → CH3O* + H*", "rev-vdW-DF2": [-0.77, 0.55, 8.5, 9.2, 9.7], "r²SCAN+rVV10": [-0.87, 0.63, 7.7, 8.6, 9.2], "optB88-vdW": [-0.75, 0.57, 8.3, 9.1, 9.6], "RPBE": [-0.69, 0.58, 8.2, 9.0, 9.5], "bonds_at_the_saddle": "O–H 1.39 Å", "log10_prefactor": 14.1}, {"step": "CH3OH* → CH3OH(g)", "rev-vdW-DF2": [0.92, 0.92, 7.0, 8.6, 9.6], "r²SCAN+rVV10": [1.11, 1.11, 5.0, 6.8, 8.1], "optB88-vdW": [0.93, 0.93, 6.9, 8.4, 9.5], "RPBE": [0.27, 0.27, 13.0, 13.1, 13.1], "log10_prefactor": 16.6}], "C2H4*": [{"step": "C2H4* → CH2CH* + H*", "values": "as above"}, {"step": "C2H4* → 2 CH2*", "rev-vdW-DF2": [-0.19, 1.06, 2.4, 4.3, 5.7], "r²SCAN+rVV10": [-0.26, 1.05, 2.5, 4.4, 5.7], "optB88-vdW": [-0.18, 1.08, 2.1, 4.1, 5.5], "RPBE": [-0.22, 1.05, 2.5, 4.4, 5.7], "bonds_at_the_saddle": "C–C 2.05 Å", "log10_prefactor": 13.6}, {"step": "C2H4* → C2H4(g)", "rev-vdW-DF2": [2.01, 2.01, -4.3, -0.7, 1.8], "r²SCAN+rVV10": [2.26, 2.26, -7.0, -2.9, -0.1], "optB88-vdW": [1.94, 1.94, -3.6, -0.1, 2.3], "RPBE": [1.32, 1.32, 3.0, 5.3, 7.0], "log10_prefactor": 17.0}], "acac*": [{"step": "acac* → CH3C(O)CC(CH3)O* + H*", "rev-vdW-DF2": [-0.38, 0.55, 8.3, 9.2, 9.8], "r²SCAN+rVV10": [-0.44, 0.57, 8.1, 9.0, 9.7], "optB88-vdW": [-0.37, 0.57, 8.2, 9.1, 9.7], "RPBE": [-0.48, 0.51, 8.8, 9.6, 10.1], "bonds_at_the_saddle": "C–H 1.49 Å", "log10_prefactor": 14.1}, {"step": "acac* + CH3OH* → Hacac* + CH3O*", "rev-vdW-DF2": [-0.17, 0.59, 7.1, 8.0, 8.6], "r²SCAN+rVV10": [-0.21, 0.65, 6.4, 7.4, 8.1], "optB88-vdW": [-0.17, 0.58, 7.2, 8.1, 8.7], "RPBE": [-0.01, 0.67, 6.3, 7.3, 8.0], "bonds_at_the_saddle": "O–H 1.47 Å, O–H 1.10 Å", "log10_prefactor": 13.2}, {"step": "acac* → CH3C(CH)O* + CH3CO*", "values": "as above"}]}, "the_precursor_alone": {"about": "One dose and purge of the precursor on the clean face at 400 °C, in rev-vdW-DF2's simulation.", "gases_given_off_less_taken_up_per_nm2": {"H2(g)": 12, "CO(g)": 3.4, "Ir(C2H4)2(acac)(g)": -1.7, "C2H4(g)": 0.52, "CH2CO(g)": 0.016, "C2H2(g)": 0.0058}, "left_on_each_nm2": {"C2*": 5.5}, "one_of_its_routes": "Ir(C2H4)2(acac)(g) → Ir(s) + 2 C2H4(g) + 2 CO(g) + 7/2 H2(g) + 3/2 C2*", "steps": [{"step": "Ir(C2H4)2(acac)(g) → Ir(C2H4)2(acac)*", "values": "as above"}, {"step": "Ir(C2H4)2(acac)* → Ir(C2H4)2* + acac*", "values": "as above"}, {"step": "acac* → CH3C(O)CC(CH3)O* + H*", "values": "as above"}, {"step": "CH3C(O)CC(CH3)O* → CH3C(O)CC(CH2)O* + H*", "rev-vdW-DF2": [-0.12, 0.86, 4.5, 5.8, 6.7], "r²SCAN+rVV10": [-0.32, 0.89, 4.1, 5.5, 6.5], "optB88-vdW": [0.01, 0.89, 4.2, 5.6, 6.6], "RPBE": [0.61, 1.15, 1.4, 3.2, 4.6], "bonds_at_the_saddle": "C–H 1.93 Å", "log10_prefactor": 13.4}, {"step": "CH3C(O)CC(CH2)O* → CH3C(O)CC(CH)O* + H*", "rev-vdW-DF2": [-0.3, 0.63, 7.4, 8.3, 9.0], "r²SCAN+rVV10": [-0.48, 0.54, 8.4, 9.1, 9.7], "optB88-vdW": [-0.16, 0.77, 5.9, 7.1, 8.0], "RPBE": [-0.13, 0.81, 5.5, 6.8, 7.7], "bonds_at_the_saddle": "C–H 1.43 Å", "log10_prefactor": 13.9}, {"step": "CH3C(O)CC(CH)O* → CH2C(O)CC(CH)O* + H*", "rev-vdW-DF2": [-0.44, 0.71, 6.0, 7.1, 7.9], "r²SCAN+rVV10": [-0.49, 0.65, 6.6, 7.6, 8.3], "optB88-vdW": [-0.41, 0.79, 5.1, 6.3, 7.2], "RPBE": [-0.4, 0.91, 3.8, 5.3, 6.3], "bonds_at_the_saddle": "C–H 1.37 Å", "log10_prefactor": 13.3}, {"step": "CH2C(O)CC(CH)O* → CH2C(O)CCO* + CH*", "rev-vdW-DF2": [-0.09, 1.33, 0.4, 2.8, 4.5], "r²SCAN+rVV10": [-0.07, 1.38, -0.2, 2.3, 4.1], "optB88-vdW": [-0.05, 1.35, 0.2, 2.6, 4.3], "RPBE": [-0.26, 1.31, 0.6, 3.0, 4.6], "bonds_at_the_saddle": "C–C 2.25 Å", "log10_prefactor": 14.5}, {"step": "Ir(C2H4)2* → Ir(C2H4)* + C2H4*", "values": "as above"}, {"step": "CH2C(O)CCO* → CHC(O)CCO* + H*", "rev-vdW-DF2": [-0.11, 0.64, 8.2, 9.2, 9.9], "r²SCAN+rVV10": [-0.22, 0.67, 7.8, 8.9, 9.6], "optB88-vdW": [-0.02, 0.67, 7.8, 8.9, 9.6], "RPBE": [-0.21, 0.47, 10.0, 10.7, 11.2], "bonds_at_the_saddle": "C–H 1.48 Å", "log10_prefactor": 14.8}, {"step": "CHC(O)CCO* → CHC(C)O* + CO*", "rev-vdW-DF2": [-1.73, 0.51, 8.3, 9.2, 9.9], "r²SCAN+rVV10": [-1.87, 0.59, 7.5, 8.5, 9.3], "optB88-vdW": [-1.75, 0.46, 8.8, 9.6, 10.2], "RPBE": [-2.02, 0.45, 9.0, 9.8, 10.3], "bonds_at_the_saddle": "C–C 1.93 Å", "log10_prefactor": 13.7}, {"step": "CHC(C)O* → CCO* + CH*", "rev-vdW-DF2": [-0.02, 0.92, 4.3, 5.9, 7.1], "r²SCAN+rVV10": [-0.06, 0.97, 3.8, 5.5, 6.7], "optB88-vdW": [0.04, 0.9, 4.4, 6.1, 7.2], "RPBE": [0.0, 0.91, 4.3, 5.9, 7.1], "bonds_at_the_saddle": "C–C 2.20 Å", "log10_prefactor": 14.0}, {"step": "Ir(C2H4)* → Ir* + C2H4*", "values": "as above"}, {"step": "C2H4* → C2H4(g)", "times": "2", "values": "as above"}, {"step": "CCO* → CO* + C*", "rev-vdW-DF2": [-1.06, 0.35, 9.6, 10.2, 10.7], "r²SCAN+rVV10": [-1.23, 0.32, 9.9, 10.5, 10.9], "optB88-vdW": [-1.14, 0.31, 10.0, 10.6, 11.0], "RPBE": [-1.28, 0.14, 11.8, 12.0, 12.2], "bonds_at_the_saddle": "C–C 1.76 Å", "log10_prefactor": 13.3}, {"step": "CO* → CO(g)", "times": "2", "values": "as above"}, {"step": "CH* → C* + H*", "times": "1/2", "values": "as above"}, {"step": "CH* + C* → CHC*", "times": "3/2", "rev-vdW-DF2": [-0.23, 1.12, 1.4, 3.5, 4.9], "r²SCAN+rVV10": [-0.16, 1.18, 0.8, 3.0, 4.5], "optB88-vdW": [-0.19, 1.12, 1.4, 3.4, 4.9], "RPBE": [-0.15, 1.17, 0.9, 3.0, 4.5], "bonds_at_the_saddle": "C–C 2.28 Å", "log10_prefactor": 13.3}, {"step": "CHC* → C2* + H*", "times": "3/2", "values": "as above"}, {"step": "2 H* → H2*, with no saddle by assumption", "times": "7/2", "note": "Many starts of H2* fell apart as they relaxed on the learned potential PET-MAD, so the simulation lets it split and rejoin with no saddle, beside any path that has one. DFT didn't test that.", "reaction_energy_eV": {"rev-vdW-DF2": 1.48, "r²SCAN+rVV10": 1.76, "optB88-vdW": 1.35, "RPBE": 1.31}}, {"step": "H2* → H2(g)", "times": "7/2", "rev-vdW-DF2": [0.06, 0.06, 11.6, 11.6, 11.5], "r²SCAN+rVV10": [0.07, 0.07, 11.5, 11.5, 11.4], "optB88-vdW": [0.07, 0.07, 11.4, 11.4, 11.4], "RPBE": [-0.02, 0.0, 12.4, 12.2, 12.1], "log10_prefactor": 12.1}, {"step": "Ir* → Ir(s)", "values": "as above"}]}, "by_thermodynamics": {"about": "Each reactant's most favourable overall reaction by itself or with the film, whatever its rate, among the calculated solids and this network's gases, by rev-vdW-DF2's free energy at 300 °C.", "Ir(C2H4)2(acac)": {"reaction": "Ir(C2H4)2(acac)(g) → Ir(s) + 17/4 C(s) + CO2(g) + 15/4 CH4(g)", "electronic energy, and free energy at 200, 300 and 400 °C with each gas at 1 bar, in eV": {"rev-vdW-DF2": [-4.35, -6.82, -7.28, -7.73], "r²SCAN+rVV10": [-4.37, -6.84, -7.31, -7.76], "optB88-vdW": [-4.28, -6.75, -7.21, -7.66], "RPBE": [-4.21, -6.68, -7.14, -7.59]}, "agreement": "The functionals agree on the sign at 300 °C, where they differ by up to 0.17 eV, or 2% of its mean size."}, "CH3OH": {"reaction": "CH3OH(g) → 1/4 CO2(g) + 3/4 CH4(g) + 1/2 H2O(g)", "electronic energy, and free energy at 200, 300 and 400 °C with each gas at 1 bar, in eV": {"rev-vdW-DF2": [-0.68, -0.99, -1.04, -1.09], "r²SCAN+rVV10": [-0.7, -1.01, -1.06, -1.11], "optB88-vdW": [-0.68, -0.99, -1.04, -1.1], "RPBE": [-0.78, -1.09, -1.15, -1.2]}, "agreement": "The functionals agree on the sign at 300 °C, where they differ by up to 0.11 eV, or 10% of its mean size."}}, "decomposition_in_the_gas": {"method": "Single points in Gaussian bases in our DFT code, on PBE0-D3(BJ) structures, for the single steps that a search with the learned potential OrbMol-v2 found likeliest. Saddles have transition-state theory's rates, and bonds that break without one a ceiling, from rejoining at every collision. The rates are for 10 Pa of the vapour in 100 Pa of N2, and are forward ones alone, so less is lost where the products rejoin. Surfaces, chains and routes of several steps aren't counted, and can be far faster. Against 5 measured rates of silanes' and aluminium alkyls' eliminations at high pressure, the rates were off by a mean factor of 18.1 in ωB97M-V, 19.8 in PBE0-D3(BJ) and 86.0 in r²SCAN-D4. As free-energy barriers, in ωB97M-V, 8 differences between them of over 0.2 eV (0.68 on average) were 29% off, and 100% had the right sign. So ωB97M-V missed our pass mark (tenfold, with differences under 50% off and 85% right in sign). No transition metal's rate was checked, nor the slowing at low pressure. These rates aren't in the simulation.", "Ir(C2H4)2(acac)": {"no_result": "It isn't given here."}, "CH3OH": {"fastest_at_400_°C": "CH3OH → CH3 + OH", "log10 of a ceiling on the calculated channels' forward rate per second at 200, 300 and 400 °C": {"ωB97M-V": [-27.2, -20.1, -15.0], "PBE0-D3(BJ)": [-26.3, -19.3, -14.4], "r²SCAN-D4": [-24.5, -17.9, -13.2], "ωB97M(2)": [-27.5, -20.3, -15.2], "CCSD(T)": [-26.8, -19.7, -14.8]}}}}, "simulated_growth": {"about": "Simulated every 25 °C. Growth is the metal's atoms a nm² in the last cycle, and counts from 0.15. It's unlimited, as in chemical vapour deposition, if it's over 30 or if a dose of the precursor by itself still deposits over a quarter as much after 200 to 1,900 s of it, on the shared steps, which lack any traps or routes that this cycle's add. That deposit may then still be changing, by tenfold or more. What one reactant deposits otherwise is named at about that share, and etching is a net loss of the metal. Such rates assume an endless supply of gas. Self-limited growth needn't be saturated, since the cycle may clear the residues that stop a reactant by itself. A window is where growth is self-limited, the metal's share of the deposit is within 9 at.% of the film's, the precursor doesn't go on depositing with its residues, and no foreign solid is named. One is named only if it's favoured at the end of every dose (in unlimited growth, of the precursor's), among the elements and the incomplete set of compounds, nearly all binary, that were calculated. The face also has to hold over one atom a nm² of each of its foreign elements, even if only in whole ligands, so a solid may be favoured within a window too. Of several, the one that gains most for each of its atoms is named, though another may be more stable. All four functionals put every checked deposition from a halide, a carbonyl or RuO4 too far uphill, by about half of its enthalpy's mean size, so a lack of growth, or etching, may be false even where they agree.", "doubt": "In the model all sites are alike, and each fragment and top has the best place that was found, so on this face every site can act as the step's edge, and the terraces have no paths of their own. The precursor's carbon has no sink in the model's main runs, so any that stays shuts the face, and limits the growth by assumption. A lack of deposition by the precursor alone, or a window's upper end, is therefore no sign that it's stable. In the other limit, if its carbon can also become graphite with no barrier, which may be too easy, the precursor alone first goes on depositing at 200 °C in rev-vdW-DF2. Only bare C atoms and chains become graphite, so any other fragments can jam the face, and delay that by over 100 K.", "rev-vdW-DF2": {"outcomes": {"50 to 650 °C": "no growth of Ir, with solid C favoured"}, "°C": [100, 150, 200, 250, 300, 350, 400], "Ir in a cycle": [0, 0, 0, 0, 0, 0, 0.0056], "Ir from the precursor alone, with no sink for its carbon": [0, 0, 0, 0, 0, 0, 0], "Ir from the precursor alone, if its residues can form solids, and its carbon graphite, with no barrier": [0, 0.017, 5.7, 8.9, 83, 1200, 8700], "C left in broken ligands by its first dose": [15, 15, 14, 12, 11, 11, 11], "at_400_°C_where_the_cycles_give_no_growth": {"left_on_each_nm2": {"C2*": 5.5}, "most_limiting_step": "C2H2* → C2H2(g), in the dose and purge of CH3OH. Its barrier on the bare face is 3.42 eV. Made ten times faster both ways, it raises the growth a few cycles later from 0.0056 to 0.034, the most of 35 tried that pile up no residue. Over the last 20 of 200 more cycles the mean growth is 0.034 with that haste, and 0.0056 without."}}, "r²SCAN+rVV10": {"outcomes": {"50 to 650 °C": "no growth of Ir, with solid C favoured"}, "°C": [100, 150, 200, 250, 300, 350, 400], "Ir in a cycle": [0, 0, 0, 0, 0, 0.006, 0.019], "Ir from the precursor alone, with no sink for its carbon": [0, 0, 0, 0, 0, 0, 0], "Ir from the precursor alone, if its residues can form solids, and its carbon graphite, with no barrier": [0, 0, 0.027, 6.0, 8.1, 61, 810], "C left in broken ligands by its first dose": [15, 14, 15, 14, 12, 11, 11], "at_400_°C_where_the_cycles_give_no_growth": {"left_on_each_nm2": {"C2*": 5.8}, "most_limiting_step": "C2H2* → C2H2(g), in the dose and purge of CH3OH. Its barrier on the bare face is 3.82 eV. Made ten times faster both ways, it raises the growth a few cycles later from 0.019 to 0.12, the most of 36 tried that pile up no residue. Over the last 20 of 200 more cycles the mean growth is 0.12 with that haste, and 0.019 without."}}, "optB88-vdW": {"outcomes": {"50 to 625 °C": "no growth of Ir, with solid C favoured", "650 °C": "unlimited growth, with solid C favoured"}, "°C": [100, 150, 200, 250, 300, 350, 400], "Ir in a cycle": [0, 0, 0, 0.0082, 0.013, 0.037, 0.086], "Ir from the precursor alone, with no sink for its carbon": [0, 0, 0, 0.014, 0.017, 0.025, 0.064], "Ir from the precursor alone, if its residues can form solids, and its carbon graphite, with no barrier": [0, 0.005, 0.017, 9.7, 22, 330, 3900], "C left in broken ligands by its first dose": [16, 16, 15, 12, 11, 11, 11], "at_400_°C_where_the_cycles_give_no_growth": {"left_on_each_nm2": {"C2*": 5.5}, "most_limiting_step": "C2H2* → C2H2(g), in the dose and purge of Ir(C2H4)2(acac). Its barrier on the bare face is 3.21 eV. Made ten times faster both ways, it raises the growth a few cycles later from 0.086 to 0.28, the most of 32 tried that pile up no residue. Over the last 20 of 200 more cycles the mean growth is 0.28 with that haste, and 0.086 without."}}, "RPBE": {"outcomes": {"50 to 650 °C": "no growth of Ir, with solid C favoured"}, "°C": [100, 150, 200, 250, 300, 350, 400], "Ir in a cycle": [0.015, 0.013, 0.011, 0.011, 0.011, 0.011, 0.012], "Ir from the precursor alone, with no sink for its carbon": [0.014, 0.013, 0.011, 0.011, 0.011, 0.011, 0.012], "Ir from the precursor alone, if its residues can form solids, and its carbon graphite, with no barrier": [0.015, 0.013, 0.016, 0.051, 0.23, 0.89, 2.3], "still_changing_in_the_last_cycle": "75 °C", "C left in broken ligands by its first dose": [7.2, 6.9, 5.2, 4.6, 3.9, 3.2, 3.3], "at_400_°C_where_the_cycles_give_no_growth": {"left_on_each_nm2": {"C2*": 4.3}, "most_limiting_step": "The face is still slowly filling with C, of which the doses remove less than they bring."}}, "rev-vdW-DF2, if every adsorbate crowds every other": {"50 to 650 °C": "no growth of Ir, with solid C favoured"}}, "one_simulated_cycle": {"about": "Cycle 5 of rev-vdW-DF2's simulation at 400 °C, on each nm². Only the largest amounts are given.", "doses": [{"dose": "Ir(C2H4)2(acac)", "gases_given_off_less_taken_up": {"H2(g)": 0.015, "C2H4(g)": 0.011, "CO(g)": 0.0078, "Ir(C2H4)2(acac)(g)": -0.0056}, "left_after_its_purge": {"C2*": 5.5}}, {"dose": "CH3OH", "gases_given_off_less_taken_up": {"H2(g)": 0.11, "CH3OH(g)": -0.076, "CO(g)": 0.042, "HCHO(g)": 0.034, "C2H2(g)": 0.0056}, "left_after_its_purge": {"C2*": 5.5}}]}, "simulated_window_up_to_400_°C": {"rev-vdW-DF2": "none", "r²SCAN+rVV10": "none", "optB88-vdW": "none", "RPBE": "none", "agreement": "No functional has one.", "rev-vdW-DF2, if every adsorbate crowds every other": "none"}}